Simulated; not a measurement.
{"formula": "Sn3GeO5", "space_group": "P2_1", "property": "Seebeck coefficient against doping and temperature", "of": {"carriers": "holes"}, "method": {"name": "Boltzmann equation at a constant relaxation time, on HSE06's bands with spin–orbit coupling, as our own script fitted them to its levels and r²SCAN's", "program": "The DFT code and BoltzTraP2 26.3.1", "known_error": "In our only tests with gaps over 1 eV in r²SCAN, on three oxides and TiCoSb, whose gaps reach 2.2 eV, it fell short of all 14 measured coefficients, typically by a third. Our checks add no k-points between the lines that a note describes, so a value can occasionally be off by several times what they show, above all where many bands cross near an edge, as in a supercell."}, "notes": ["Each mass is that of one parabolic band with as many holes and the same conductivity or Seebeck coefficient.", "The values without an axis are for grains of all orientations side by side. In so low a symmetry the axes are the conductivity's principal ones, which are found anew at each doping and temperature.", "While one sign of carrier conducts, the coefficient depends on how the relaxation time changes with energy, and not on its length. The second set of values has scattering in proportion to the density of states, which in doped crystals missed measurements by more, nearly always falling short, and sometimes had the wrong sign.", "Doping only moves the Fermi level in the static crystal's bands, which is crude at 10²¹ per cm³. Phonon drag and polarons are left out, and whether the crystal can be so doped or so heated isn't calculated.", "The remaining notes are on the crystal's structure and ground state.", "The gap in r²SCAN is typically 20 to 30% too narrow, by our tests."], "structure": {"cell": {"a": 5.392, "b": 10.031, "c": 5.498, "beta": 93.49}, "sites": [["Sn", "2a", 0.0002, 0, 0.0042], ["Sn", "2a", 0.0592, 0.7475, 0.5074], ["Sn", "2a", 0.4724, 0.2474, 0.0554], ["Ge", "2a", 0.4535, 0.0237, 0.5594], ["O", "2a", 0.1711, 0.6674, 0.8574], ["O", "2a", 0.2388, 0.5762, 0.3614], ["O", "2a", 0.2818, 0.0888, 0.799], ["O", "2a", 0.3212, 0.094, 0.2869], ["O", "2a", 0.4235, 0.8492, 0.5583]], "relaxed_in": "r²SCAN", "starting_structure": "a calculated one from the Open Quantum Materials Database"}, "values": {"net_doping_per_cm3": [1e+18, 1e+19, 1e+20, 1e+21], "seebeck_coefficient_microvolt_per_K": {"300 K": [471, 277, 110, 36], "600 K": [571, 375, 192, 70], "900 K": [636, 438, 249, 99]}, "seebeck_coefficient_with_scattering_by_density_of_states_microvolt_per_K": {"300 K": [422, 229, 69, 11], "600 K": [508, 311, 128, 17], "900 K": [561, 364, 174, 32]}, "seebeck_coefficient_by_axis_microvolt_per_K": {"best conducting": {"300 K": [472, 277, 112, 33], "600 K": [573, 376, 193, 61], "900 K": [634, 436, 246, 86]}, "second": {"300 K": [474, 279, 114, null], "600 K": [580, 383, 201, null], "900 K": [650, 452, 263, 113]}, "third": {"300 K": [466, 271, 100, 27], "600 K": [551, 354, 167, 67], "900 K": [611, 413, 223, 97]}}, "conductivity_over_relaxation_time_1e18_per_ohm_m_s": {"300 K": [0.034, 0.34, 3.2, 25], "600 K": [0.031, 0.31, 3.0, 23], "900 K": [0.028, 0.28, 2.7, 22]}, "conductivity_over_relaxation_time_by_axis_1e18_per_ohm_m_s": {"best conducting": {"300 K": [0.046, 0.46, 4.4, 35], "600 K": [0.043, 0.43, 4.1, 32], "900 K": [0.039, 0.39, 3.8, 29]}, "second": {"300 K": [0.034, 0.34, 3.3, 31], "600 K": [0.033, 0.33, 3.2, 29], "900 K": [0.031, 0.31, 3.1, 28]}, "third": {"300 K": [0.021, 0.21, 1.9, 7.9], "600 K": [0.018, 0.18, 1.6, 8.3], "900 K": [0.014, 0.14, 1.3, 8.2]}}, "fermi_level_below_the_valence_band_top_eV": {"300 K": [-0.08, -0.01, 0.08, 0.32], "600 K": [-0.21, -0.09, 0.05, 0.31], "900 K": [-0.37, -0.19, 0.0, 0.28]}, "conductivity_mass_in_electron_masses": {"300 K": [0.84, 0.84, 0.88, 1.1], "600 K": [0.91, 0.91, 0.95, 1.2], "900 K": [1.0, 1.0, 1.0, 1.3]}, "seebeck_mass_in_electron_masses": {"300 K": [0.84, 0.84, 0.87, 1.2], "600 K": [0.91, 0.92, 0.96, 1.2], "900 K": [1.0, 1.0, 1.0, 1.2]}, "highest_power_factor_over_relaxation_time_1e10_W_per_m_K2_s": {"300 K": 4.2, "600 K": 13, "900 K": 23}, "doping_at_that_power_factor_per_cm3": {"300 K": 6e+20, "600 K": 5e+20, "900 K": 5e+20}, "seebeck_coefficient_at_that_power_factor_microvolt_per_K": {"300 K": 51, "600 K": 102, "900 K": 136}, "with_a_coefficient_of_at_least_100_microvolt_per_K": {"highest_power_factor_over_relaxation_time_1e10_W_per_m_K2_s": {"300 K": 3.9}, "doping_at_that_power_factor_per_cm3": {"300 K": 7e+19}, "seebeck_coefficient_at_that_power_factor_microvolt_per_K": {"300 K": 128}}, "gap_of_these_bands_eV": 2.3}, "ground_state": {"method": "r²SCAN", "program": "dft", "energy_above_hull_meV_per_atom": 90, "magnetic_order": "none"}, "notes_on_the_results": {"notes": ["The bands are r²SCAN's, corrected by a fit to HSE06's own levels at 37 k-points. Near the edges the fit misses a point that is left out of it by about 2 meV, on average.", "The bands have a gap of 2.30 eV, against a gap of 1.86 eV in r²SCAN with spin–orbit coupling.", "Within 0.3 eV of their top, the valence bands have maxima at the zone-boundary point k = (0, 0, 0.5) (one valley). Here k is in the reciprocal axes of the conventional cell. Valleys with a barrier of under 15 meV between them count as one. Where two bands cross, the interpolation can make the crossing look like a valley.", "The sums count the calculated bands' states within 1.2 eV of the band edges, with BoltzTraP2's limit on the Fermi function's argument (fd._FD_XMAX) set to 60. For the second set, our script finds the mean squared velocity at each energy in bins of 0.005 meV, on up to eight randomly shifted k-meshes.", "BoltzTraP2 interpolated the bands from 730 k-points that symmetry leaves distinct, and misses further points near the edges by about 1 meV. The crystal's lattice planes lie up to 10.0 Å apart, so each k-point near a band edge was put on a line of 12 across the zone, at right angles to those planes. As a check, the sums were repeated with lines of half as many, and with a Fourier series that is smoother from one line to the next, each time with other random shifts. That changes the given tables of Seebeck coefficients and conductivities by 5% or less, with a coefficient's size taken as at least 86 μV/K and at most 500. Any that it changes by over 5%, or doesn't give, is null, as is an axis's coefficient wherever its conductivity is. So is any mass or power factor that rests on one, or itself changes by over 10%, or whose best doping isn't settled.", "The highest power factor is sought among the dopings of 10¹⁷ to 10²¹ per cm³ that give the coefficient the carriers' own sign, and leave the Fermi level within 0.5 eV of the gap. At 300 K its coefficient is under 100 μV/K in size, so the carriers' own conduction of heat would leave a poor thermoelectric."]}, "run_times": {"this_property": ["r²SCAN+SOC single point with band energies, 7 runs (18 atoms, 36 k-points): from 14 s (bands at 7 k-points) to 58 s (bands at 69 k-points) on 16 vCPUs (AMD EPYC), summing to 4.8 min.", "Gaussian-process model of a hybrid's correction to the bands, 3 runs: 1 to 2 s each on 4 vCPUs (AMD EPYC), summing to 5 s.", "HSE06+SOC single point with band energies, 3 runs (18 atoms, 12 k-points, light settings): from 2.8 min (bands at 9 k-points) to 3.4 min (bands at 12 k-points) on 16 vCPUs (AMD EPYC), summing to 9.1 min.", "r²SCAN+SOC single point with band energies, 5 runs (18 atoms, 36 k-points): from 2.2 min (bands at 88 k-points) to 2.9 min (bands at 89 k-points) on 16 vCPUs (Intel Xeon), summing to 13 min.", "BoltzTraP2, band interpolation and Boltzmann transport, 3 runs (18 atoms, 16 bands): from 15 s (730 irreducible k-points) to 21 s (441 irreducible k-points) on 4 vCPUs (AMD EPYC), summing to 56 s.", "BoltzTraP2, band interpolation and search for valleys (18 atoms, 16 bands, 294 irreducible k-points): 4 s on 4 vCPUs (AMD EPYC).", "Together these used 7.4 vCPU-hours."]}}